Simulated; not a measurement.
{"formula": "C7H9ClN4O4S", "space_group": "P-1", "property": "Bader charges", "method": {"name": "r²SCAN+rVV10, with Bader's analysis of the density", "program": "our DFT code", "known_error": "In our tests on over 100 crystals, our DFT code's and VASP's mean charges of an element differed by 0.01 e in the median, and by about 0.3 e at most, in perchlorates, where our DFT code's match a calculation with all the electrons."}, "notes": ["Sites are numbered by element in the order of the structure's list, and are given only where an element's atoms differ by 0.05 e or more.", "A Bader charge is not an oxidation state: in a salt it's usually smaller, and in an alloy it also counts how the atoms share the space.", "Our own script averages the atoms' charges, and gives any maximum of the density on a bond between two like atoms of a non-metal or metalloid to those atoms.", "The remaining notes are on the crystal's structure and ground state.", "In a crystal of molecules, the gap in r²SCAN+rVV10 was typically 35 to 45% narrower than by G₀W₀ in our tests."], "structure": {"cell": {"a": 7.476, "b": 8.55, "c": 8.852, "alpha": 104.44, "beta": 100.24, "gamma": 101.06}, "sites": [["C", "2i", 0.1297, 0.4902, 0.2661], ["C", "2i", 0.1488, 0.3621, 0.143], ["C", "2i", 0.1857, 0.796, 0.3937], ["C", "2i", 0.194, 0.6546, 0.2685], ["C", "2i", 0.2306, 0.3989, 0.0223], ["C", "2i", 0.2899, 0.5635, 0.0274], ["C", "2i", 0.3372, 0.2307, 0.495], ["H", "2i", 0.0668, 0.4647, 0.3611], ["H", "2i", 0.1015, 0.2335, 0.1404], ["H", "2i", 0.1148, 0.7737, 0.4865], ["H", "2i", 0.1929, 0.0641, 0.5917], ["H", "2i", 0.2474, 0.3026, 0.9242], ["H", "2i", 0.3123, 0.8054, 0.1477], ["H", "2i", 0.352, 0.6046, 0.9383], ["H", "2i", 0.4336, 0.1352, 0.2996], ["H", "2i", 0.4971, 0.3534, 0.3779], ["O", "2i", 0.0866, 0.9714, 0.7486], ["O", "2i", 0.2156, 0.9802, 0.016], ["O", "2i", 0.2698, 0.7841, 0.7978], ["O", "2i", 0.4131, 0.0716, 0.8561], ["N", "2i", 0.2567, 0.075, 0.5002], ["N", "2i", 0.2642, 0.9416, 0.3882], ["N", "2i", 0.2691, 0.6842, 0.147], ["N", "2i", 0.4274, 0.2398, 0.3807], ["S", "2i", 0.3129, 0.3963, 0.6327], ["Cl", "2i", 0.2475, 0.9516, 0.8563]], "relaxed_in": "r²SCAN+rVV10", "starting_structure": "a measured one from the Crystallography Open Database"}, "values": {"mean_charges_e": {"C": 0.36, "H": 0.3, "O": -1.05, "N": -1.05, "S": -0.05, "Cl": 3.3}, "charges_of_unlike_sites_e": {"C1": 0.03, "C2": -0.01, "C3": 0.67, "C4": 0.48, "C5": 0.02, "C6": 0.49, "C7": 0.83, "H1": 0.11, "H2": 0.14, "H3": 0.12, "H4": 0.5, "H5": 0.13, "H6": 0.53, "H7": 0.16, "H8": 0.49, "H9": 0.49, "N1": -0.81, "N2": -0.75, "N3": -1.34, "N4": -1.3}, "mean_basin_volumes_Å3": {"C": 9.7, "H": 4.3, "O": 16.2, "N": 13.3, "S": 30.8, "Cl": 5.2}}, "ground_state": {"method": "r²SCAN+rVV10", "program": "our DFT code", "energy_above_hull_meV_per_atom": 526, "magnetic_order": "none"}, "run_times": {"this_property": ["Our DFT code, r²SCAN+rVV10 single point with Bader charges (52 atoms, 96 k-points): 40 s on 16 vCPUs (Intel Xeon)."]}}